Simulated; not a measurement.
{"formula": "Y5Cu2Te", "space_group": "I4/mcm", "property": "orbital make-up of the electronic states", "method": {"name": "r²SCAN, with Löwdin's projections of the states", "program": "our DFT code", "known_error": "In our tests on 61 crystals, our DFT code and VASP agreed within 0.05 eV on a centre and 1 point on a share nine times in ten, but another choice of orbitals often changes a share by 10 to 60% of itself, and typically moves a centre by 0.1 eV, or by 0.3 for an early metal's d and 0.7 for a metal's p."}, "notes": ["Our DFT code projects the states on free atoms' orbitals, made orthogonal by Löwdin's method, and our own script averages over energy, so counts and shares are approximate.", "A shell's centre is the mean energy of the middle 80% of its filled states, over all its element's atoms, and its marks are the means around their 10% and 90% points. Its count includes its share of the bonds, so a formally empty shell has one too.", "Energies are from the Fermi level, and states are counted down to −12 eV, or −17 for Y 4d, Te 5s and Te 5p. A shell may have gaps between its marks, so its centre is a mean and needn't be a level. Weight in a distant band can pull a mark far out, and the centre too.", "Densities of states are of both spins, and are converged to about 5%, except beside narrow peaks and in dips. Those at the Fermi level are averaged over about 0.1 eV, so beside a steep edge they take in its tail.", "The rest of the states lies in shells that aren't named, such as most elements' outer s, or in no orbital, as between the atoms. Most metals' empty p shells aren't projected on, so their neighbours' counts and shares take in part of that weight.", "The d shell of Y is wide enough to take in part of the neighbours' states, so its weight in the filled states and at the Fermi level can be too high.", "These states are calculated without spin–orbit coupling, which would split Te 5p."], "structure": {"cell": {"a": 7.982, "c": 12.758}, "sites": [["Y", "4c", 0, 0, 0], ["Y", "16l", 0.1532, 0.6532, 0.1384], ["Cu", "8h", 0.3662, 0.8662, 0], ["Te", "4a", 0, 0, 0.25]], "relaxed_in": "r²SCAN", "starting_structure": "a calculated one from the Alexandria database"}, "values": {"filled_shells": {"Y 4d": {"electrons_per_atom": 2.2, "centre_eV": -1.64, "lower_mark_eV": -4.4, "upper_mark_eV": -0.2}, "Cu 3d": {"electrons_per_atom": 9.6, "centre_eV": -3.24, "lower_mark_eV": -3.5, "upper_mark_eV": -3.0}, "Te 5s": {"electrons_per_atom": 1.6, "centre_eV": -12.66, "lower_mark_eV": -12.7, "upper_mark_eV": -11.5}, "Te 5p": {"electrons_per_atom": 4.4, "centre_eV": -4.51, "lower_mark_eV": -5.3, "upper_mark_eV": -2.7}}, "states_at_the_fermi_level_per_eV_per_atom": 0.57, "mean_states_per_eV_per_atom_in_ranges_from_the_fermi_level": {"−1.5 to 0 eV": 0.77, "−0.3 to 0 eV": 0.75, "0 to 0.3 eV": 0.62, "0 to 1.5 eV": 1.02}, "shares_at_the_fermi_level_percent": {"Y 4d": 78, "Cu 3d": 3, "Te 5p": 1, "the rest": 18}, "states_at_the_fermi_level_per_eV_per_atom_of_its_element": {"Y 4d": 0.71, "Cu 3d": 0.067, "Te 5s": 0.006, "Te 5p": 0.043}}, "ground_state": {"method": "r²SCAN", "program": "our DFT code", "energy_above_hull_meV_per_atom": 13, "magnetic_order": "none"}, "notes_on_the_results": {"notes": ["Within 1.5 eV of the Fermi level the density of states, per eV and atom and averaged over about 0.1 eV, is highest (1.42) at +0.65 eV. It stays above half of that from +0.23 to +1.43 eV. Within 1.5 eV of the Fermi level it is lowest (0.45) at −1.10 eV."]}, "run_times": {"this_property": ["Our DFT code, r²SCAN single point with density of states (16 atoms, 6×6×6 k-mesh, 11×11×11 k-mesh for the density of states): 56 s on 16 vCPUs (AMD EPYC)."]}}